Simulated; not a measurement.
{"material": "A free film of polar orthorhombic (Pca2₁) ZrO2 with (001) faces, 6 layers of cations thick, at -1.5% biaxial strain, with 1 × (OH⁻ added on the polarisation's positive face and H⁺ added on its negative one) in the cell", "series": ["A free film of polar orthorhombic (Pca2₁) ZrO2 with (001) faces, 6 layers of cations thick, with 1 × (OH⁻ added on the polarisation's positive face and H⁺ added on its negative one) in the cell. What changes is the strain.", "A free film of polar orthorhombic (Pca2₁) ZrO2 with (001) faces, 6 layers of cations thick, at -1.5% biaxial strain. What changes is what cancels the polarisation's bound charge.", "A free film of a compound in the phase polar orthorhombic (Pca2₁) with (001) faces, 6 layers of cations thick, at -1.5% biaxial strain, with 1 × (OH⁻ added on the polarisation's positive face and H⁺ added on its negative one) in the cell. What changes is the compound."], "method": "Plane-wave PAW DFT in VASP 6.6.1, with static nuclei and a 600 eV cutoff, on a neutral periodic film of Zr12O25H2 with 14 Å of vacuum and a dipole correction. It was cut from the crystal's r²SCAN+rVV10 structure (indexed on a cell of 5.273, 5.062 and 5.085 Å at 90.0°, 90.0° and 90.0°), with a face of 4.986 × 5.194 Å at 90.0°. Energies are on a 2×2 k-mesh that is shifted off Γ. Levels are on a 2×2 one with Γ, which can miss a band's edge, and so are HSE06's energies, as differences from r²SCAN+rVV10's. One-shot HSE06 is HSE06's energy and levels on r²SCAN+rVV10's orbitals, without self-consistency. There is no vibrational energy, substrate or electrode. The learned potential PET-MAD, with an electrostatic term of ours, relaxed 792 arrangements of a face on 1 cut of the crystal, with the inside held, and then 34 whole films. It also relaxed 2 starts made from the forms that like films take at another thickness or strain, in a smaller cell or in a like compound. With steps from PET-MAD, r²SCAN+rVV10 relaxed 3 structures, and this is the lowest that keeps the phase. The others ended +0.00 and +0.13 eV from it. No larger cell was searched, and no other phase unless this film or a like one fell into it. Every atom was free, with no symmetry. The other functionals' values are single points on that structure and on its crystal's. By our own marks, a film keeps its phase if at most a twentieth of its middle layers' bonds break, as few are new, and as vectors they lie within 0.35 Å of the crystal's on average. A bond that moves by over 1.2 Å counts as broken.", "known_errors": ["We have no measured energy for this sort of ending.", "The crystals' ionisation energies in HSE06, one-shot or self-consistent, against 9 from photoemission on oxides and GaN: 7% off on average (our mark is 10%), and 3 are too large in size; the changes between them are 71% off (mark 50%), and 24 of 27 go the right way. This missed our marks.", "A search with twice the effort, from another seed, found a lower form, by over 0.02 J/m², in 3 of 34 films with an ending or moved ions that keep their phase. The largest gain was 0.09 J/m², or 8% of their mean surface energy.", "The records give the forms so found, but a film with no such start may have missed as much.", "With hydrogen on the faces, the levels depend on which of several nearly tied arrangements is lowest. In 33 of our first 94 watered films with several forms, those within 0.1 eV of each other differed by over 0.5 eV in the vacuum's step, and by up to 1.9 eV, or 30% of an ionisation energy.", "In PBEsol, Quantum ESPRESSO's energies for each area differ from VASP's by 1.1% on average, in 82 of our bare films.", "On average over the 319 of our bare ZrO2 films that had both, one-shot HSE06 differs from self-consistent HSE06 by 0.2% in the energy for each area, +0.05 eV (+0.6%) in the ionisation energy and +0.12 eV (+2.4%) in the gap."], "doubts": ["Some of these results are doubtful; see the notes after them."], "thickness_at_the_crystal's_density_nm": 1.54, "r²SCAN+rVV10_phase": "Of the 42 bonds that its middle has as cut, it has broken 0, and it has made 0 new. As vectors they lie 0.05 Å from the crystal's. The coordination there is 6.8. So it keeps its phase.", "energies": {"about": "The film's energy over that of its crystal under the same strain and the gases, for the area of its two faces, so it's their mean. The cell takes up 1 H2O, as free molecules at 0 K.", "surface_energy_J_per_m2": {"r²SCAN+rVV10": 1.425, "r²SCAN": 1.236, "PBEsol": 1.157, "LDA": 1.268, "one-shot HSE06": 1.185, "HSE06": 1.182, "spread_as_percent_of_the_main_value": 19}, "the_compound's_usual_phase": "monoclinic (P2₁/c)", "the_film's_energy_over_that_phase's_crystal_and_the_gases_meV_per_cation": {"r²SCAN+rVV10": 441.5, "r²SCAN": 412.0, "PBEsol": 378.3, "LDA": 375.7, "one-shot HSE06": 399.9, "HSE06": 399.7}, "its_own_crystal's_part_of_that_meV_per_cation": {"r²SCAN+rVV10": 57.5, "r²SCAN": 79.1, "PBEsol": 66.6, "LDA": 34.1, "one-shot HSE06": 80.7, "HSE06": 81.1}, "energy_of_the_change_from_the_bare_film_eV": {"for": "each pair of charges", "r²SCAN+rVV10": -0.795, "r²SCAN": -0.412, "PBEsol": -0.569, "LDA": -1.344, "one-shot HSE06": -0.115, "HSE06": -0.123, "methods_agree_on_the_sign": "yes"}}, "r²SCAN+rVV10_stress": {"about": "The film's stress beyond its crystal's, as the mean of its two faces. It's positive where a face would shrink, and x is along the cell's first axis.", "surface_stress_N_per_m": {"xx": 2.72, "yy": 0.1, "xy": 2.48}, "the_crystal's_own_GPa": {"xx": -7.12, "yy": -7.45, "xy": -0.03}}, "r²SCAN+rVV10_polarisation": {"the_crystal's_bound_charge_by_formal_charges": "0.94 e on each face of the cell (58 μC/cm²), positive on the bottom", "opposite_charge_of_the_moved_ions_e": 1, "cations'_mean_shift_against_the_anions_along_x_y_and_the_normal_A": {"in_the_crystal": [0.0, 0.0, -0.302], "in_the_film's_middle": [-0.002, 0.0, -0.32]}, "about_that_shift": "The film's is the crystal's, plus the mean change in each middle cation's offset from the centre of the 8 anions that are its nearest in the unstrained crystal.", "that_shift_in_the_middle_along_the_crystal's_as_percent_of_it": 106}, "levels_eV": {"the_top's_vacuum_over_the_bottom's": {"r²SCAN+rVV10": 0.48, "r²SCAN": 0.48, "PBEsol": 0.44, "LDA": 0.43, "HSE06": 0.42}, "about_the_edges": "Against the vacuum beside each face. The film's own edges are its last filled and first empty levels, wherever in the film they lie. The crystal's edges are those of the bulk, placed by the mean potential at the middle layers' cations, so they leave out surface states and confinement.", "the_film's_own_edges": {"r²SCAN+rVV10": {"top": {"ionisation_energy": 6.64, "electron_affinity": 3.32}, "bottom": {"ionisation_energy": 6.18, "electron_affinity": 2.85}, "gap": 3.32}, "one-shot HSE06": {"top": {"ionisation_energy": 7.42, "electron_affinity": 2.85}, "bottom": {"ionisation_energy": 6.96, "electron_affinity": 2.38}, "gap": 4.58}, "HSE06": {"top": {"ionisation_energy": 7.39, "electron_affinity": 2.85}, "bottom": {"ionisation_energy": 6.97, "electron_affinity": 2.43}, "gap": 4.55}}, "the_crystal's_edges": {"r²SCAN+rVV10": {"top": {"ionisation_energy": 7.17, "electron_affinity": 2.8}, "bottom": {"ionisation_energy": 6.71, "electron_affinity": 2.34}, "gap": 4.37}, "one-shot HSE06": {"top": {"ionisation_energy": 7.92, "electron_affinity": 2.33}, "bottom": {"ionisation_energy": 7.46, "electron_affinity": 1.87}, "gap": 5.59}, "HSE06": {"top": {"ionisation_energy": 7.87, "electron_affinity": 2.38}, "bottom": {"ionisation_energy": 7.45, "electron_affinity": 1.96}, "gap": 5.49}}}, "r²SCAN+rVV10_structure": {"about": "Coordinations are Hoppe's effective ones, with their weighted bond lengths. An anion's charge is Bader's, with its hydrogens'. A face's anions are those down to 1.2 Å under its outer layer of cations.", "space_group_within_0.05_A": "P1", "its_cut_leaves_two_like_faces": false, "the_crystal": {"coordination": 6.8, "bond_A": 2.136, "bader_charge_e": 2.68, "anions": ["4 O on 3 cations at 2.11 Å, -1.33 e", "4 O on 4 cations at 2.18 Å, -1.35 e"]}, "layers_of_cations_from_the_top": {"coordination": [5.8, 6.7, 6.8, 6.8, 6.8, 5.5], "bond_A": [2.102, 2.137, 2.137, 2.136, 2.138, 2.088], "bader_charge_e": [2.63, 2.68, 2.68, 2.68, 2.68, 2.64]}, "spacings_between_them_A": [2.546, 2.577, 2.558, 2.559, 2.48], "their_changes_from_the_crystal's_percent": [-0.9, 0.4, -0.4, -0.4, -3.4], "each_face's_anions_and_any_foreign_ones_inside": {"top": ["1 O on 2 cations at 2.01 Å, -1.24 e", "2 O on 3 cations at 2.16 Å, -1.35 e", "1 OH on 2 cations at 2.19 Å, -0.69 e"], "bottom": ["2 O on 2 cations at 2.00 Å, -1.29 e", "1 O on 4 cations at 2.20 Å, -1.36 e", "1 OH on 2 cations at 2.23 Å, -0.71 e"]}, "cell_A": [[4.986, 0.0, 0.0], [0.0, 5.194, 0.0], [0.0, 0.0, 30.0]], "fractional_positions": {"H": "0.3864 0.1226 0.7662; 0.2892 0.3947 0.2338", "O": "0.4613 0.2653 0.7497; 0.5150 0.7782 0.7438; 0.9274 0.3680 0.6874; 0.0683 0.8614 0.6835; 0.4579 0.2360 0.6617; 0.5432 0.7365 0.6597; 0.9250 0.1226 0.5977; 0.0813 0.6223 0.5970; 0.4614 0.2579 0.5769; 0.5483 0.7564 0.5762; 0.0832 0.8700 0.5125; 0.9277 0.3681 0.5120; 0.4612 0.2335 0.4913; 0.5494 0.7346 0.4904; 0.0887 0.6174 0.4287; 0.9230 0.1182 0.4269; 0.4593 0.2551 0.4063; 0.5504 0.7557 0.4039; 0.0899 0.8780 0.3462; 0.9052 0.3900 0.3460; 0.4402 0.2398 0.3225; 0.5361 0.7370 0.3147; 0.8774 0.0942 0.2738; 0.0782 0.6257 0.2581; 0.4324 0.2651 0.2370", "Zr": "0.2972 0.5368 0.7050; 0.7101 0.0172 0.7037; 0.7430 0.4617 0.6201; 0.2685 0.9636 0.6189; 0.7341 0.0269 0.5337; 0.2760 0.5275 0.5335; 0.7370 0.4612 0.4484; 0.2712 0.9641 0.4483; 0.2718 0.5284 0.3642; 0.7287 0.0305 0.3619; 0.2422 0.9701 0.2806; 0.7451 0.4475 0.2802"}}, "notes_on_the_results": {"doubts": ["The bare film leaves this phase, so the energy of the change from it includes that, and is only rough. "]}, "run_times": ["a crystal's r²SCAN+rVV10 relaxation in VASP, with steps from PET-MAD, 3 runs (12 atoms): 274 to 1,361 s each on 16 vCPUs (AMD EPYC).", "a search of the faces with the learned potential PET-MAD, 5 runs (36 to 39 atoms): 205 to 361 s each on 16 vCPUs (AMD EPYC).", "a film's r²SCAN+rVV10 relaxation in VASP, with steps from PET-MAD, 15 runs (36 to 39 atoms): 512 to 3,234 s each on 16 vCPUs (AMD EPYC, Intel Xeon).", "relaxations with the learned potential PET-MAD, 3 runs (36 to 39 atoms): 22 to 63 s each on 8 vCPUs (AMD EPYC, Intel Xeon).", "a film's single points in VASP, in r²SCAN+rVV10, r²SCAN, PBEsol and the LDA, with Bader's charges by critic2, 2 runs (36 to 39 atoms): 636 to 689 s each on 16 vCPUs (AMD EPYC, Intel Xeon).", "a film's one-shot HSE06 single point in VASP, after one in r²SCAN+rVV10, 2 runs (36 to 39 atoms): 321 to 370 s each on 16 vCPUs (AMD EPYC).", "a film's HSE06 single point in VASP, after one in r²SCAN+rVV10, 2 runs (36 to 39 atoms): 2,024 to 3,189 s each on 32 vCPUs (AMD EPYC, Intel Xeon).", "a crystal's single points in VASP, in r²SCAN+rVV10, r²SCAN, PBEsol and the LDA, with Bader's charges by critic2, 2 runs (12 atoms): 206 to 222 s each on 8 vCPUs (AMD EPYC).", "a crystal's one-shot HSE06 single point in VASP, after one in r²SCAN+rVV10, 4 runs (12 atoms): 146 to 197 s each on 8 vCPUs (AMD EPYC, Intel Xeon).", "a crystal's HSE06 single point in VASP, after one in r²SCAN+rVV10, 2 runs (12 atoms): 631 to 718 s each on 16 vCPUs (AMD EPYC).", "a crystal's single points in VASP, in r²SCAN+rVV10, r²SCAN, PBEsol and the LDA, with Bader's charges by critic2, 2 runs (12 atoms): 179 to 240 s each on 16 vCPUs (AMD EPYC).", "a crystal's HSE06 single point in VASP, after one in r²SCAN+rVV10, 2 runs (12 atoms): 1,148 to 1,197 s each on 32 vCPUs (AMD EPYC).", "a molecule's r²SCAN+rVV10 relaxation in VASP, and its single points in the other functionals (3 atoms): 457 s on 16 vCPUs (AMD EPYC)."]}